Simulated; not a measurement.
{"title": "Diffusion of Co through ZrSi₂, by Zr vacancies", "series": ["Co in silicides, on a metal's site", "Guests in ZrSi₂, on the Zr site"], "method": "Plane-wave PAW DFT in our DFT code, in a neutral periodic cell of the ideal crystal, of fixed size, at 0 K, with no zero-point energy or spin–orbit coupling. The learned potentials PET-MAD-S 1.6 and PET-OMat-S 1.0 proposed starting structures, and give none of the values. r²SCAN relaxed them with quicker settings: a 2×2×2 k-mesh, a smearing of 0.2 eV, coarser grids, larger cores for a host's late metals, and plane waves that fade out around 390 eV. r²SCAN's energies are single points at those structures, on a 5×5×5 mesh (interpolated from a coarser one) with that cutoff at 510 eV and a search for lower electronic and magnetic states, and are extrapolated from a smearing of 0.1 eV to none. PBEsol, RPBE and optB86b-vdW gave single points on the coarse mesh, with spin only where r²SCAN has moments and with those structures stretched to each one's own lattice, and take r²SCAN's correction for the mesh.", "search": "As the barrier was high, each potential led a search of its own. In the one that is kept, the potential found 53 forms and tried 282 paths between them. Over both, r²SCAN made 73 relaxations, screened the saddles that could matter by single points, and made 62 climbing-image elastic bands, from bent starts. No saddle's vibrations were calculated. The search allows one vacancy, within 6.6 Å of the guest, and at most one host atom on a wrong site, so it leaves out clusters of vacancies. This is diffusion through the perfect lattice, while in a real film grain boundaries are often much faster.", "definitions": "The migration barrier is the highest saddle of the lowest path found on which the guest can travel without end, over the defect's lowest form. The pair has to travel as a whole, so the vacancy must also get round the guest, or leave it and come back. A binding energy is positive where the two attract. The activation energies are the highest saddle over the lone guest on its site, with and without the cost of making the vacancy, and hold at low temperature while few guests are paired. But where a vacancy costs less than the binding energy, most guests on these sites are paired in equilibrium, so the one with equilibrium vacancies counts from the pair, and equals the migration barrier. Clusters aren't allowed for. A guest that prefers another sort of site has to pay that difference too. A removed host atom goes to a reservoir at either of two limits. Each is where the host meets that pure element (hexagonal close-packed Zr; diamond-cubic Si) or, if that comes first, where the other element's vacancies cost nothing. Each method has its own limits, which are named as in r²SCAN. These are outer bounds, which ignore antisites, the host's other compounds and any that the guest would form. A relaxation volume is by how much the defect would swell the crystal at a fixed shape (which the bulk modulus also assumes), and directions are on the conventional cell's three axes.", "known_errors": "Against measurements, the main method's activation energies with equilibrium vacancies, taken at a pure element's chemical potential or midway between the two and not at these records' narrower limits, were 51% off on average (2.25 eV, and at worst 101% too high, for Mo in MoSi₂) for 10 cases in TiC, ZrC, NbC, NiAl, MoSi₂, TiSi₂, CoSi₂ and TiN, and 9 were too high. That misses our mark for the values. The other functionals erred alike. The cell's size and the search's limits explain a part. The rest, which wasn't tested, is probably that real samples are off stoichiometry, and diffuse by clusters of defects or along boundaries. So diffusion in a real film may be many decades faster. The barrier wasn't checked apart from the other terms. In tests, a final mesh 1.6 times as dense moved 9 barriers by 0.01 eV on average (0.4% of their size, and 0.03 eV at most), and 21 vacancies' formation energies by 0.03 eV on average (1.4% of their size, and 0.13 eV at most). Cells of twice the size moved 14 barriers by 0.09 eV on average (3.0% of their size, and 0.39 eV at most), and 12 vacancies' formation energies by 0.07 eV on average (2.3% of their size, and 0.29 eV at most). VASP in our DFT code's place moved 7 barriers by 0.01 eV on average (0.3% of their size, and 0.02 eV at most), and 4 vacancies' formation energies by 0.01 eV on average (0.3% of their size, and 0.02 eV at most). The search can miss a lower path or form. Of 53 routes that a test searched again, twice as hard and with other potentials, 4 ended with a saddle or a resting form over 0.1 eV lower, and 2 with one that much higher, by up to 23% of the barrier. Binding energies are less sure in proportion. The denser mesh moved 7 of them by 0.03 eV on average (9% of their size, and 0.06 eV at most), and the larger cells moved 10 by 0.04 eV (10%, and 0.14 eV at most).", "doubts": ["Some of these results are doubtful; see the notes after them."], "host": {"name": "ZrSi₂", "structure": "ZrSi₂ type (C49)", "space_group": "Cmcm (63)", "r²SCAN lattice constants, Å": [3.688, 14.868, 3.666], "r²SCAN bulk modulus, GPa": 133, "supercell": "120 sites, at least 13.93 Å from their images", "formation energy, eV per atom": {"r²SCAN": -0.66, "PBEsol": -0.76, "RPBE": -0.63, "optB86b-vdW": -0.67}, "r²SCAN mean Bader charges, e": {"Zr": 1.44, "Si": -0.72}, "r²SCAN chemical potentials, in eV from the pure elements'": {"Zr-rich (where Si vacancies cost nothing)": {"Zr": -0.4, "Si": -0.79}, "Si-rich": {"Zr": -1.99, "Si": 0.0}}}, "values": {"migration barrier, eV": {"r²SCAN": 3.62, "PBEsol": 3.97, "RPBE": 3.56, "optB86b-vdW": 3.69}, "vacancy's formation energy, eV": {"against pure Zr": {"r²SCAN": 3.59, "PBEsol": 3.58, "RPBE": 3.28, "optB86b-vdW": 3.44}, "Zr-rich (where Si vacancies cost nothing)": {"r²SCAN": 3.19, "PBEsol": 3.58, "RPBE": 3.05, "optB86b-vdW": 3.44}, "Si-rich": {"r²SCAN": 1.61, "PBEsol": 1.3, "RPBE": 1.39, "optB86b-vdW": 1.43}}, "activation energy with equilibrium vacancies, eV": {"Zr-rich (where Si vacancies cost nothing)": {"PBEsol": 6.6, "RPBE": 5.79, "optB86b-vdW": 6.32}, "Si-rich": {"PBEsol": 4.32, "RPBE": 4.13, "optB86b-vdW": 4.31}}, "the path's highest hop that moves the guest": {"in which": "the guest moves 3.07 Å", "its top over the lowest pair, eV": {"r²SCAN": 2.82, "PBEsol": 2.97, "RPBE": 2.7, "optB86b-vdW": 2.77}}, "directions": "That barrier is for travel along [1 0 0] or any equivalent. A vacancy that goes further than 6.6 Å from the guest wasn't tried, and might open more directions at that barrier.", "migration barrier within the (0 1 0) plane or any equivalent (an upper bound), eV": {"r²SCAN": 3.8, "PBEsol": 4.17, "RPBE": 3.72, "optB86b-vdW": 3.86}}, "rates": {"about": "Each is log₁₀ of a rate in s⁻¹, as ν exp(−E/kT) with that functional's energy. ν is 5.7 THz, the frequency in a sine-shaped well of the limiting hop's r²SCAN height, length and mass. That leaves out the entropy and the number of equivalent hops, which can add two or more decades, and an error of 0.1 eV is 0.75 decades at 400 °C.", "one pair's passages over the highest saddle": {"100 °C": {"r²SCAN": -36.1, "PBEsol": -40.9, "RPBE": -35.3, "optB86b-vdW": -37.2}, "400 °C": {"r²SCAN": -14.3, "PBEsol": -17.0, "RPBE": -13.9, "optB86b-vdW": -14.9}, "800 °C": {"r²SCAN": -4.2, "PBEsol": -5.9, "RPBE": -4.0, "optB86b-vdW": -4.6}}}, "the lowest form, in r²SCAN": {"form": "The guest lies off the sites, 1.93 Å from the nearest. Empty sites: Zr (2.9 Å from the guest), Zr (4.6 Å from the guest).", "guest's nearest atoms' distances, Å": {"Si": [2.18, 2.18, 2.19, 2.22, 2.26]}, "guest's Bader charge, e": -1.26, "guest's Bader volume, Å³": 14.7, "guest's moment, μB": 0.0, "relaxation volume, Å³": -12.0, "atoms around the guest (x y z from it, Å)": "Si -2.01 0.85 -0.06; Si 2.01 0.85 -0.06; Si 0.00 0.87 -2.01; Si 0.00 -2.22 -0.04; Si 0.00 1.22 1.90; Zr -1.86 -1.35 1.80; Zr 1.86 -1.35 1.80; Zr 1.86 -1.38 -1.90; Zr -1.86 -1.38 -1.90"}, "the highest saddle, in r²SCAN": {"on a hop in which": "an atom of Zr moves 2.17 Å and an atom of Si moves 1.39 Å", "guest's nearest atoms' distances, Å": {"Si": [2.17, 2.17, 2.19, 2.19, 2.22]}, "guest's Bader charge, e": -1.32, "guest's Bader volume, Å³": 14.2, "guest's moment, μB": 0.0, "relaxation volume, Å³": 2.5, "atoms around the guest (x y z from it, Å)": "Si 0.03 -0.84 2.00; Si 0.06 -0.67 -2.06; Si 0.13 2.18 -0.13; Si -2.03 -0.82 -0.07; Si 2.10 -0.70 -0.09; Zr -1.84 1.37 1.78; Zr 0.08 -2.90 -0.11; Zr 1.88 1.36 1.82; Zr -1.85 1.37 -1.91"}, "path": {"about": "Energies here are r²SCAN's with the quicker settings, over form A, which is the lowest with the final ones. These hops can be repeated without end, and each round advances the guest by 1.84 Å along [1 0 0] on average.", "forms": {"A": {"energy, eV": 0.0, "form": "The guest lies off the sites, 1.93 Å from the nearest. Empty sites: Zr (2.9 Å from the guest), Zr (4.6 Å from the guest)."}, "B": {"energy, eV": 0.1, "form": "The guest lies off the sites, 1.97 Å from the nearest. Empty sites: Zr (3.0 Å from the guest), Zr (4.7 Å from the guest)."}, "C": {"energy, eV": 3.17, "form": "The guest lies off the sites, 1.96 Å from the nearest. Empty or shared sites: Zr (2.9 Å from the guest), Si (4.2 Å from the guest), Zr (4.7 Å from the guest), Zr (5.9 Å from the guest). An atom of Si (3.4 Å from the guest) lies off the sites, 2.4 Å from an atom of Si. An atom of Zr (4.9 Å from the guest) lies off the sites, 2.55 Å from an atom of Si."}, "D": {"energy, eV": 0.36, "form": "The guest lies off the sites, 1.98 Å from the nearest. Empty sites: Zr (3.0 Å from the guest), Zr (6.0 Å from the guest)."}, "E": {"energy, eV": 1.11, "form": "The guest lies off the sites, 1.0 Å from the nearest. Empty sites: Zr (1.0 Å from the guest), Zr (4.0 Å from the guest)."}, "F": {"energy, eV": 0.16, "form": "The guest lies off the sites, 1.97 Å from the nearest. Empty sites: Zr (2.9 Å from the guest), Zr (3.0 Å from the guest)."}}, "hops": [{"from": "B", "to": "C", "in which": "an atom of Zr moves 2.13 Å and an atom of Si moves 1.35 Å", "top, eV": 3.42}, {"from": "C", "to": "D", "in which": "an atom of Zr moves 2.17 Å and an atom of Si moves 1.39 Å", "top, eV": 3.58}, {"from": "D", "to": "E", "in which": "the guest moves 3.07 Å", "top, eV": 2.8}, {"from": "E", "to": "F", "in which": "the guest moves 2.28 Å", "top, eV": 2.61}, {"from": "F", "to": "E", "in which": "the guest moves 2.08 Å", "top, eV": 2.55}, {"from": "E", "to": "B", "in which": "the guest moves 2.83 Å", "top, eV": 2.28}]}, "notes_on_the_results": {"doubts": ["A host atom's hop limits the path, and atoms can take wrong sites well under its top. Cycles with two host atoms on wrong sites weren't tried, so the barrier is an upper bound."]}, "run_times": ["r²SCAN relaxation of the perfect supercell, in our DFT code (120 atoms): 83 s on 16 vCPUs (AMD EPYC).", "r²SCAN single points at the full cutoff, on the fine mesh with a search for lower electronic states, and on the coarse mesh, in our DFT code, 14 runs (119 to 120 atoms): 26 to 49 s each on one H100.", "single points in PBEsol, RPBE, optB86b-vdW, in our DFT code, 4 runs (119 to 120 atoms): 10 to 89 s each on one H100.", "relaxations of a reference crystal or molecule in each functional, in our DFT code, 8 runs (2 to 8 atoms): 6 to 105 s each on 8 vCPUs (AMD EPYC, AMD EPYC 9755).", "a search for forms and paths with the learned potential PET-MAD-S 1.6, which only proposes structures (119 atoms): 2,455 s on 8 vCPUs (Intel Xeon).", "a stretch of the search for the lowest path, which is many r²SCAN relaxations and elastic bands, in our DFT code, 2 runs (119 atoms): 1,489 to 2,698 s each on one H100.", "a search for forms and paths with the learned potential PET-OMat-S 1.0, which only proposes structures (119 atoms): 2,171 s on 8 vCPUs (Intel Xeon).", "a search for single sites' forms with the learned potential PET-MAD-S 1.6, which only proposes structures, 2 runs (119 to 120 atoms): 231 to 249 s each on 4 vCPUs (AMD EPYC, Intel Xeon).", "r²SCAN relaxations of one site, in our DFT code, 2 runs (119 to 120 atoms): 270 to 412 s each on 8 vCPUs (AMD EPYC, AMD EPYC 9755)."]}